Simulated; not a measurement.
{"material": "amorphous SiO₂/largely crystalline HfO₂ with an oxide layer of 50% Sm and 50% V", "family": "dipole layers between amorphous silica and largely crystalline hafnia", "design": {"dopant": "Sm", "codopant": "V", "share": 50}, "added_cations_1e14_per_cm2": {"Sm": 3.63, "V": 3.63}, "method": "Learned potentials made this structure. NEP89 quenched the two films, and PET-MAD relaxed them, and then, with every mass set to 25 u, melted the middle of the stack at 5000 K, held it at 3200 K for 4.5 ps, cooled it to 1400 K in 9 ps and then to 100 K, and relaxed it. r²SCAN in our DFT code at 500 eV (PAW, Γ point, dipole correction) then relaxed it for up to 12 steps, towards 0.12 eV/Å. Atoms tagged 0 stayed where the potentials put them, and those tagged 2 moved as one body. The undoped stacks' and crystalline oxides' values were calculated beforehand in our DFT code, with the same PAW files. A threshold shift is the vacuum step of a blank, which is the same stack with a layer of HfO₂, less this stack's. The learned potential is poor for open 4f shells, so it melted Y in place of Sm, and only the DFT relaxation tells the two apart. There Sm is trivalent, with its 4f electrons held in the core, so their levels are left out of the gap.", "check_against_measurements": "This method missed its check: for six elements, differences between mean shifts were 0.32 V off, where 0.25 was allowed and predicting no change gives 0.44. That supports a large change's direction, and not its size. The other quantities are unchecked. No measured shift was compared for Sm. No measured shift was compared for V.", "limits": "There is no silicon channel, gate metal or fixed charge, and the layer was put at the interface by hand. The potentials have no explicit long-range electrostatics. PET-MAD's energies favour large dipoles more than r²SCAN's do, so it probably exaggerates differences between layers. The slab's free faces can set its gap. The melt's height is fixed by an assumed volume for each oxide, which the added thickness mostly repeats.", "note": "This is one small glass. Its step scatters from glass to glass by 0.6 to 1.2 V, depending on the layer, so only the mean of many is a prediction. A state's shares are as our DFT code divides it among the atoms, and another division would give other shares.", "caution": "Some of these results are doubtful; see the notes after them.", "zero_of_the_shifts": "The blank only adds HfO₂ to HfO₂, which should shift nothing, yet its vacuum step lies 0.26 ± 0.05 V from that of the stack with no layer, for an unknown cause. So the zero of these shifts is unsure by about that much, and those from the blank were mostly more negative than the measured ones. This layer's mean shift is negative from the blank and positive from the stack with no layer, so the calculation doesn't show which way it moves a threshold.", "threshold_shift_of_all_cells_V": {"mean": -0.241, "standard_error": 0.066, "cells": 127, "mean_from_the_stack_with_no_layer": 0.026}, "r2SCAN": {"vacuum_step_hafnia_less_silica_eV": -1.235, "slab_gap_eV": 2.063, "highest_filled_state_shares": {"O": 0.95, "Si": 0.0, "Hf": 0.05, "V": 0.0, "Sm": 0.0}, "lowest_empty_state_shares": {"O": 0.25, "Si": 0.0, "Hf": 0.01, "V": 0.72, "Sm": 0.01}, "threshold_shift_V": -0.425, "largest_force_left_eV_per_angstrom": 0.437, "dopants": {"Sm": {"effective_coordination_number": 5.39, "oxygen_bond_angstrom": 2.319, "share_of_its_oxygens_on_Si": 0.12, "share_of_its_oxygens_on_Hf": 0.71}, "V": {"effective_coordination_number": 3.98, "oxygen_bond_angstrom": 1.719, "share_of_its_oxygens_on_Si": 0.31, "share_of_its_oxygens_on_Hf": 0.38}}, "Si_O_Si_bridges": 44, "oxygens_on_one_Si": 8, "O_O_bonds": 0}, "structure_from_the_learned_potentials": {"cell_angstrom": [10.5, 10.5, 30.0], "elements": "O O O O O O Si O O O O Si O Si O O O O O O Si Si O O O Si O O Si Si O O Si O O O Si Si O O O Si O Si O Si O O O O O Si Si Si O O Si Si O Si O Si O Si O O O Si O O O Si O Hf Hf O O Hf O Hf Hf O O Hf O O Hf O O O O O Hf Hf Hf O O O O O O Hf O Hf O O O Hf O Hf O Hf Hf Hf O O Hf O O O O O O Hf O O O O O O O O Hf O O O Hf Hf O O Hf Hf O O O V V O O O O O Sm O O O Sm O O V Sm O O O V O Sm O", "tags": "011100101001001010101011100101000010110010110100011001110010010011011101122211221122222221111111222122221222111221111121211112221121122121222111111111111111111111111111", "positions_angstrom": [[5.513, 0.102, 5.746], [9.995, 0.641, 10.162], [9.959, 8.289, 11.995], [6.035, 6.974, 10.675], [1.048, 9.253, 6.51], [4.401, 6.578, 8.634], [4.335, 3.551, 9.843], [0.268, 1.223, 5.705], [6.964, 2.008, 12.098], [9.171, 1.807, 7.691], [7.974, 6.078, 5.577], [2.386, 3.047, 14.862], [6.774, 4.021, 6.555], [9.333, 6.546, 8.318], [9.63, 3.348, 12.358], [2.059, 8.61, 8.823], [8.747, 9.162, 14.111], [5.366, 3.629, 8.637], [9.553, 6.588, 9.956], [2.837, 3.448, 9.196], [5.051, 7.703, 9.599], [8.251, 4.642, 6.355], [4.539, 4.823, 10.802], [10.469, 0.246, 12.718], [1.274, 3.768, 13.9], [6.03, 10.327, 8.76], [4.247, 4.987, 6.592], [6.108, 0.183, 10.38], [10.263, 1.562, 8.844], [2.308, 8.457, 10.387], [8.074, 7.434, 7.764], [4.642, 2.486, 6.338], [9.298, 1.867, 6.071], [9.106, 3.44, 5.633], [8.426, 1.956, 15.487], [2.879, 0.58, 6.245], [5.61, 1.278, 11.538], [10.456, 6.926, 11.301], [4.71, 0.629, 8.219], [7.489, 8.835, 5.65], [4.791, 0.937, 12.931], [4.408, 0.924, 6.629], [1.52, 7.137, 10.889], [4.312, 1.554, 14.395], [7.22, 0.104, 7.706], [0.451, 4.286, 12.577], [5.75, 8.758, 8.523], [9.016, 5.047, 7.745], [2.831, 7.26, 6.689], [1.652, 1.776, 11.124], [1.733, 9.752, 11.118], [1.318, 0.357, 6.625], [1.547, 7.996, 7.416], [1.587, 3.129, 10.207], [10.398, 5.816, 12.504], [1.478, 4.286, 11.316], [7.268, 7.373, 6.33], [4.265, 6.544, 7.012], [6.619, 6.54, 15.055], [5.257, 3.793, 7.024], [1.049, 0.831, 8.162], [5.687, 5.653, 11.566], [5.643, 7.14, 6.37], [7.098, 10.354, 6.095], [5.28, 1.035, 15.562], [3.915, 8.373, 10.554], [0.276, 7.023, 7.698], [0.693, 0.474, 11.287], [5.036, 5.893, 13.045], [0.27, 3.037, 9.298], [8.124, 0.929, 5.433], [10.105, 9.255, 13.307], [0.797, 2.448, 19.099], [0.419, 1.962, 24.136], [0.42, 7.217, 24.135], [5.672, 3.116, 24.558], [9.022, 7.498, 17.124], [5.742, 3.819, 18.798], [9.173, 8.367, 24.559], [9.17, 9.802, 23.031], [0.238, 0.894, 20.431], [9.174, 10.065, 20.753], [2.164, 8.365, 24.561], [7.419, 7.219, 24.14], [7.419, 0.713, 22.55], [3.919, 0.713, 22.548], [2.17, 4.552, 23.038], [5.67, 8.367, 24.567], [9.17, 5.925, 24.508], [1.88, 3.403, 16.401], [3.872, 8.308, 18.924], [2.856, 5.903, 18.357], [5.879, 8.665, 19.461], [1.871, 8.807, 19.281], [7.486, 0.877, 20.438], [7.26, 10.053, 18.839], [7.423, 3.439, 22.743], [3.92, 5.964, 22.553], [0.423, 5.956, 22.555], [0.286, 10.278, 18.656], [0.421, 3.43, 22.746], [3.919, 7.215, 24.139], [5.667, 0.675, 24.505], [2.168, 9.8, 23.03], [6.227, 1.983, 19.351], [0.419, 8.68, 22.736], [2.172, 5.923, 24.509], [5.671, 4.556, 23.034], [5.903, 8.342, 17.279], [3.899, 6.178, 20.347], [8.686, 10.117, 16.822], [5.669, 9.804, 23.035], [9.173, 4.554, 23.037], [7.22, 6.001, 20.49], [7.653, 4.611, 19.086], [7.758, 7.688, 19.605], [2.14, 3.949, 18.369], [5.878, 10.053, 20.9], [2.168, 3.112, 24.566], [5.395, 5.973, 18.71], [3.92, 3.438, 22.749], [0.286, 5.029, 18.778], [2.214, 4.777, 20.736], [4.363, 7.005, 17.2], [4.499, 5.374, 15.981], [9.168, 0.672, 24.503], [3.92, 8.687, 22.75], [0.419, 0.706, 22.551], [5.567, 4.65, 20.836], [9.161, 2.252, 20.908], [7.418, 5.966, 22.555], [8.701, 1.644, 18.59], [9.084, 8.965, 18.566], [9.17, 3.115, 24.563], [5.668, 5.925, 24.508], [3.875, 3.231, 18.648], [7.42, 1.969, 24.132], [0.616, 6.107, 20.5], [7.419, 8.687, 22.748], [2.168, 0.67, 24.502], [3.918, 1.965, 24.134], [9.336, 3.539, 19.308], [1.89, 10.168, 20.735], [6.701, 3.333, 17.032], [0.902, 8.885, 14.292], [1.822, 8.076, 15.577], [7.993, 3.565, 15.767], [3.981, 3.253, 14.395], [2.633, 1.395, 14.718], [6.595, 3.936, 14.567], [9.249, 5.124, 20.906], [1.311, 6.482, 15.587], [10.13, 5.701, 16.689], [4.614, 2.262, 10.753], [3.52, 7.99, 15.543], [1.576, 8.673, 17.156], [10.119, 1.335, 17.018], [7.08, 4.845, 11.799], [2.25, 7.373, 20.724], [5.579, 5.317, 14.631], [6.815, 1.058, 17.154], [5.553, 7.277, 20.909], [8.9, 4.848, 15.119], [8.14, 3.17, 10.036], [8.002, 3.344, 11.589], [9.415, 3.599, 17.18], [7.648, 8.381, 15.706], [0.099, 7.767, 19.454]]}, "structure_after_r2SCAN": {"cell_angstrom": [10.5, 10.5, 30.0], "elements": "O O O O O O Si O O O O Si O Si O O O O O O Si Si O O O Si O O Si Si O O Si O O O Si Si O O O Si O Si O Si O O O O O Si Si Si O O Si Si O Si O Si O Si O O O Si O O O Si O Hf Hf O O Hf O Hf Hf O O Hf O O Hf O O O O O Hf Hf Hf O O O O O O Hf O Hf O O O Hf O Hf O Hf Hf Hf O O Hf O O O O O O Hf O O O O O O O O Hf O O O Hf Hf O O Hf Hf O O O V V O O O O O Sm O O O Sm O O V Sm O O O V O Sm O", "tags": "011100101001001010101011100101000010110010110100011001110010010011011101122211221122222221111111222122221222111221111121211112221121122121222111111111111111111111111111", "positions_angstrom": [[5.513, 0.102, 5.746], [10.016, 0.635, 10.149], [9.962, 8.385, 11.82], [6.085, 6.964, 10.602], [1.048, 9.253, 6.51], [4.401, 6.578, 8.634], [4.33, 3.56, 9.835], [0.268, 1.223, 5.705], [6.87, 1.958, 12.154], [9.171, 1.807, 7.691], [7.974, 6.078, 5.577], [2.244, 3.055, 14.675], [6.774, 4.021, 6.555], [9.333, 6.546, 8.318], [9.549, 3.368, 12.208], [2.059, 8.61, 8.823], [8.606, 9.245, 13.793], [5.366, 3.629, 8.637], [9.55, 6.57, 9.937], [2.837, 3.448, 9.196], [5.06, 7.705, 9.583], [8.251, 4.642, 6.355], [4.497, 4.841, 10.795], [10.474, 0.334, 12.666], [1.084, 3.802, 13.797], [6.03, 10.327, 8.76], [4.247, 4.987, 6.592], [6.107, 0.162, 10.371], [10.263, 1.562, 8.844], [2.327, 8.475, 10.385], [8.074, 7.434, 7.764], [4.642, 2.486, 6.338], [9.298, 1.867, 6.071], [9.106, 3.44, 5.633], [8.319, 2.02, 15.108], [2.879, 0.58, 6.245], [5.548, 1.228, 11.506], [10.454, 6.972, 11.244], [4.71, 0.629, 8.219], [7.489, 8.835, 5.65], [4.614, 0.805, 12.787], [4.408, 0.924, 6.629], [1.536, 7.16, 10.901], [4.082, 1.496, 14.192], [7.22, 0.104, 7.706], [0.329, 4.341, 12.456], [5.75, 8.758, 8.523], [9.016, 5.047, 7.745], [2.831, 7.26, 6.689], [1.658, 1.835, 11.115], [1.788, 9.798, 11.108], [1.318, 0.357, 6.625], [1.547, 7.996, 7.416], [1.57, 3.166, 10.176], [10.308, 5.879, 12.457], [1.397, 4.36, 11.239], [7.268, 7.373, 6.33], [4.265, 6.544, 7.012], [6.091, 6.503, 15.439], [5.257, 3.793, 7.024], [1.049, 0.831, 8.162], [5.695, 5.66, 11.491], [5.643, 7.14, 6.37], [7.098, 10.354, 6.095], [5.026, 1.026, 15.374], [3.933, 8.362, 10.556], [0.276, 7.023, 7.698], [0.733, 0.51, 11.254], [5.102, 6.063, 12.951], [0.25, 3.045, 9.278], [8.124, 0.929, 5.433], [10.042, 9.328, 13.15], [0.825, 2.483, 18.811], [0.442, 2.012, 23.767], [0.443, 7.267, 23.766], [5.695, 3.165, 24.189], [9.098, 7.487, 16.775], [5.709, 3.807, 18.533], [9.196, 8.416, 24.19], [9.193, 9.852, 22.662], [0.278, 0.906, 20.065], [9.232, 10.08, 20.403], [2.188, 8.414, 24.192], [7.442, 7.268, 23.771], [7.442, 0.762, 22.181], [3.942, 0.762, 22.179], [2.193, 4.601, 22.669], [5.693, 8.416, 24.198], [9.193, 5.974, 24.139], [1.756, 3.419, 16.2], [3.934, 8.235, 18.658], [2.916, 5.904, 18.077], [5.94, 8.708, 19.136], [1.936, 8.812, 18.953], [7.549, 0.907, 20.093], [7.369, 10.059, 18.551], [7.446, 3.489, 22.374], [3.943, 6.014, 22.184], [0.446, 6.005, 22.186], [0.366, 10.269, 18.268], [0.444, 3.479, 22.377], [3.942, 7.265, 23.77], [5.69, 0.724, 24.136], [2.192, 9.85, 22.66], [6.263, 1.983, 19.026], [0.442, 8.729, 22.367], [2.195, 5.972, 24.14], [5.694, 4.605, 22.665], [5.838, 8.62, 16.994], [3.927, 6.275, 20.005], [8.705, 10.088, 16.467], [5.692, 9.853, 22.666], [9.196, 4.603, 22.668], [7.264, 6.016, 20.114], [7.649, 4.554, 18.777], [7.806, 7.68, 19.206], [2.196, 3.969, 18.172], [5.901, 10.102, 20.544], [2.191, 3.161, 24.197], [5.462, 5.989, 18.299], [3.943, 3.488, 22.38], [0.288, 5.034, 18.42], [2.225, 4.787, 20.358], [4.451, 7.016, 16.842], [4.026, 5.259, 15.664], [9.192, 0.722, 24.134], [3.944, 8.736, 22.381], [0.442, 0.755, 22.182], [5.567, 4.688, 20.465], [9.192, 2.28, 20.575], [7.442, 6.015, 22.186], [8.787, 1.633, 18.267], [9.145, 8.976, 18.21], [9.193, 3.164, 24.194], [5.691, 5.974, 24.138], [3.888, 3.119, 18.279], [7.443, 2.018, 23.763], [0.628, 6.133, 20.133], [7.442, 8.736, 22.38], [2.191, 0.72, 24.133], [3.942, 2.014, 23.765], [9.359, 3.544, 18.971], [1.931, 10.202, 20.379], [6.652, 3.334, 16.748], [0.793, 8.918, 14.154], [1.957, 8.083, 15.218], [7.924, 3.604, 15.536], [3.792, 3.186, 14.073], [2.406, 1.386, 14.567], [6.364, 4.005, 14.409], [9.273, 5.156, 20.541], [1.51, 6.478, 15.143], [10.257, 5.67, 16.238], [4.622, 2.271, 10.728], [3.631, 8.037, 15.06], [1.816, 8.537, 16.855], [10.185, 1.34, 16.584], [7.038, 4.764, 11.662], [2.253, 7.399, 20.408], [5.291, 5.29, 14.536], [6.741, 0.982, 16.817], [5.628, 7.286, 20.547], [8.658, 4.992, 14.824], [8.017, 2.934, 9.978], [7.906, 3.24, 11.515], [9.343, 3.606, 16.804], [7.572, 8.279, 15.408], [0.157, 7.786, 19.087]]}, "notes_on_the_results": {"known_limit": "Where our DFT code holds a lanthanide's 4f shell in the core, it uses pslibrary's PAW files with an added f projector. That projector was set by agreement with VASP, so a repeat in VASP isn't wholly independent. "}, "run_times": ["melt and quench of 2 cells with the learned potential PET-MAD, 64 runs (168 atoms): 2,203 to 5,305 s each on 4 vCPUs (AMD EPYC, Intel Xeon).", "r²SCAN relaxation in our DFT code, 128 runs (168 atoms): 153 to 782 s each on 16 vCPUs (AMD EPYC, Intel Xeon).", "HSE06 single point in our DFT code, 4 runs (168 atoms): 536 to 917 s each on 16 vCPUs (AMD EPYC)."]}